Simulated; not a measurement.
{"formula": "Pd3Pb2Te2", "space_group": "Pmmn", "property": "band gap", "method": {"name": "HSE06, without phonons or spin–orbit coupling, but for the values that name the coupling", "program": "dft", "known_error": "In our tests HSE06 closed several narrow gaps, of up to 0.3 eV, and an optical one of 0.75 eV. A zero can also be false where the real crystal has a lower symmetry."}, "notes": ["The calculation keeps the crystal's symmetry, so it could miss a gap that needs orbitals or charges to order, or atoms to pair."], "caution": "The crystal's structure or ground state is in some doubt; see the notes after the results.", "structure": {"origin_choice": 2, "cell": {"a": 5.99, "b": 8.66, "c": 6.608}, "sites": [["Pd", "2a", 0.25, 0.25, 0.1943], ["Pd", "4c", 0, 0, 0], ["Pb", "2a", 0.25, 0.25, 0.7539], ["Pb", "2b", 0.25, 0.75, 0.8055], ["Te", "4e", 0.25, 0.5385, 0.3213]], "relaxed_in": "r²SCAN", "starting_structure": "a measured one from the Crystallography Open Database"}, "values": {"band_gap_eV": 0.0, "band_gap_with_spin_orbit_eV": 0.0}, "ground_state": {"method": "r²SCAN", "program": "dft", "energy_above_hull_meV_per_atom": 3, "band_gap_eV": 0.0, "band_gap_with_spin_orbit_eV": 0.0, "magnetic_order": "none"}, "notes_on_the_results": {"notes": ["When HSE06 is made self-consistent with spin–orbit coupling, there is still no gap.", "The remaining notes are on the crystal's structure and ground state.", "Its volume ends 6% larger than in the measured structure from which it began, which is beyond the usual error.", "Learned potentials relaxed some other structures of this formula and put them higher, and DFT didn't calculate them, so one may still be lower."]}, "run_times": {"this_property": ["HSE06 single point with band energies (14 atoms, 54 k-points, bands at 6 k-points): 42 s on 16 vCPUs (AMD EPYC).", "HSE06 single point (14 atoms, 54 k-points): 30 s on 16 vCPUs (AMD EPYC).", "r²SCAN+SOC single point with band energies (14 atoms, 90 k-points, with a search for the band edges over many further k-points): 95 s on 16 vCPUs (AMD EPYC).", "HSE06+SOC single point with band energies (14 atoms, 54 k-points, bands at 5 k-points): 13 min on 16 vCPUs (AMD EPYC).", "Together these used 4.3 vCPU-hours."]}}